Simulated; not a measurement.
{"formula": "Ca3WO6", "space_group": "P2_1/c", "property": "relaxed structure and ground state", "method": {"name": "B3LYP", "program": "dft", "in_general": "The crystal is relaxed with density functional theory in a plane-wave PAW code, using B3LYP, a hybrid functional that was fitted to molecules, with a fifth of exact exchange, with spin. DFT starts from a learned potential's guess (PET-MAD or PET-OMat) where that lies near the starting structure, and from the starting structure too where the guess goes far. A few collinear magnetic orders are tried wherever a moment survives, and the relaxation keeps the starting symmetry unless such an order lowers it. All this is at 0 K, for perfectly ordered crystals, without zero-point energy, spin–orbit coupling, a Hubbard U or long-range dispersion forces. Here r²SCAN relaxes each crystal first and searches its magnetic orders. B3LYP then relaxes it again on a coarser k-mesh, and its energy is corrected to the usual mesh by the change that r²SCAN shows between the two. In HSE06, where we tested it, that leaves an error of about 2 meV per atom in an insulator, and up to 20 in a metal. Where both functionals give a crystal no moments and a gap of over 0.15 eV, and r²SCAN shows that the coarser mesh displaces its structure, that is corrected in the same way."}, "structure": {"cell": {"a": 5.573, "b": 5.847, "c": 9.792, "beta": 124.42}, "sites": [["Ca", "2a", 0, 0, 0], ["Ca", "4e", 0.2264, 0.0551, 0.7417], ["W", "2d", 0.5, 0, 0.5], ["O", "4e", 0.1689, 0.1752, 0.4513], ["O", "4e", 0.2599, 0.7273, 0.4268], ["O", "4e", 0.3918, 0.0566, 0.277]], "relaxed_in": "B3LYP", "starting_structure": "a measured one from the Crystallography Open Database", "before_relaxation": {"space_group": "P2_1/c", "cell": {"a": 5.552, "b": 5.81, "c": 9.728, "beta": 124.61}, "sites": [["Ca", "2a", 0, 0, 0], ["Ca", "4e", 0.2294, 0.0569, 0.7442], ["W", "2d", 0.5, 0, 0.5], ["O", "4e", 0.1676, 0.1755, 0.4505], ["O", "4e", 0.2641, 0.7248, 0.4306], ["O", "4e", 0.387, 0.0526, 0.2746]]}}, "values": {"volume_Å3_per_atom": 13.16, "density_g_per_cm3": 5.05, "formation_energy_eV_per_atom": -3.065, "band_gap_eV": 4.98, "least_direct_gap_eV": 5.2, "magnetic_order": "none"}, "measured": ["Measured at an unlisted temperature: a = 5.552 Å, b = 5.810 Å, c = 9.728 Å and β = 124.61° (Day et al., Journal of Solid State Chemistry, 2011; COD 1563081). The relaxed volume is 1.9% larger. In the measured cell, the relaxed fractional coordinates put every atom within 0.04 Å of its measured place."], "notes_on_the_results": {"notes": ["Relaxed Ca₃WO₆: space group P2_1/c, 20 atoms in the primitive cell, 13.16 Å³ per atom, 5.05 g/cm³", "Neighbours: Ca1 has 6 O (2 at 2.29, 2 at 2.35 and 2 at 2.36 Å) [CaO₆ octahedron, angles 84 to 96°]. Ca2 has 8 O at 2.33 to 3.04 Å [1 more O at 3.41 Å]. W has 6 O (2 at 1.92 and 4 at 1.94 Å) [WO₆ octahedron]. O1 has 1 W at 1.92 Å and 4 Ca (2 at 2.29 to 2.35 and 2 at 2.75 to 2.77 Å). O2 has 1 W at 1.94 Å and 4 Ca (3 at 2.36 to 2.58 and 1 at 3.04 Å). O3 has 1 W at 1.94 Å and 3 Ca (1 at 2.33, 1 at 2.35 and 1 at 2.40 Å). The shortest Ca–Ca distance is 3.25 Å and Ca–W 3.34 Å.", "Formation energy: −3.065 eV per atom, from fcc Ca (space group Fm-3m), bcc W (space group Im-3m) and O₂ molecules.", "Magnetism: no moments.", "r²SCAN had relaxed the crystal to 12.84 Å³ per atom.", "Band gap (B3LYP): 4.98 eV, indirect, from the zone-boundary point k = (0.5, 0, 0) to Γ. The least direct gap is 5.20 eV, at Γ. On this structure r²SCAN's gap is 3.60 eV, and its least direct gap is 3.84 eV. Here k is in the reciprocal axes of the conventional cell."]}, "run_times": {"this_calculation": ["r²SCAN single point, 2 runs (20 atoms): 5 s (12 k-points) and 16 s (36 k-points, spin-polarised) on 4 vCPUs (AMD EPYC).", "r²SCAN single point, 2 runs (20 atoms, 150 k-points): 8 s each on 16 vCPUs (AMD EPYC).", "r²SCAN relaxation (20 atoms, 36 k-points, 5 steps): 7 s on 16 vCPUs (AMD EPYC).", "B3LYP relaxation (20 atoms, 12 k-points, 5 steps): 20 s on 16 vCPUs (AMD EPYC).", "r²SCAN single point with band energies, 2 runs (20 atoms, 36 k-points): 9 s (bands at 97 k-points) and 15 s (bands at 51 k-points) on 16 vCPUs.", "r²SCAN single point with band energies (20 atoms, 36 k-points, bands at 20 k-points): 10 s on 4 vCPUs (AMD EPYC).", "B3LYP single point with band energies (20 atoms, 24 k-points, bands at 4 k-points): 48 s on 16 vCPUs (Intel Xeon).", "Together these used 33 vCPU-minutes."]}}